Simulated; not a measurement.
{"fragment": "CH2CHC", "formula": "C3H3", "face": "C54-TiSi₂(131)", "about": "Part of a network of reactions for the thermal atomic layer deposition of TiSi2 on itself. The slab was cut from the crystal at rev-vdW-DF2's lattice (a = 4.805, b = 8.267, c = 8.541 Å), and is 7.5 Å thick, with its lowest 50% of atoms held and Si and Ti outermost. In rev-vdW-DF2 its surface energy is 10% above that of the lowest face that was tried, (111), at chemical potentials midway between those of the film's equilibria with its two neighbouring solids. In rev-vdW-DF2's tests of this slab with Cl, CO and an adatom, a finer k-mesh than the energies' moved an energy of adsorption by up to 0.01 eV (0.8%), a wider cell (where the site was the same) by 0.008 eV (0.5%), and more held layers by 0.01 eV (0.7%), where the percentages are of those energies' mean size. By rev-vdW-DF2's static energies this ending would take up more Si even at the film's Si-poor limit, so a lone fragment here binds to a face that would probably be partly covered. The film is taken to be this form of the crystal, though it may grow in another, or be amorphous.", "method": "Plane-wave PAW DFT. rev-vdW-DF2 made the structures and vibrations, from starts that learned potentials proposed, and r²SCAN+rVV10, optB88-vdW and RPBE are single points on those structures. optB88-vdW is close kin to rev-vdW-DF2, so their agreement shows little, and RPBE has no dispersion, so it binds large fragments too weakly. A star marks what is adsorbed. Each fragment is alone in its cell on a clean face, where a film that grows is crowded and rough. Energies are electronic, with no zero-point energy unless they say so. The slab is Ti24Si48, with its lowest 36 atoms held, in a cell of 1.11 nm² by 25 Å, with a dipole correction. Its k-mesh is 2×2 shifted for structures and 3×3 shifted for energies, which are extrapolated from a Gaussian smearing of 0.2 eV. Each energy had a search for lower electronic states. rev-vdW-DF2's also tested for a magnet, and the other methods have spin only where it found one. Free molecules and solids were relaxed in rev-vdW-DF2 too, in cells and meshes of their own, and each method has one cutoff for them and the slab. Atoms count as bonded within 1.22 times the sum of their covalent radii plus 0.1 Å, and hollows of different stacking aren't told apart. Wavenumbers are with the slab held still, so by the reduced mass the stretch of a bond to one of its atoms is too low, by up to about half where that atom is much the lighter.", "search": "The learned potential PET-MAD relaxed 112 starts, which were made by docking it at random sites. It then tried 64 changes to the lowest. Another learned potential relaxed 144 more starts. DFT relaxed 5 of the proposed structures.", "known_errors": ["Against 9 binding energies of H, O and small molecules on Ru, Rh and Ir, derived from measurements, the mean absolute error was 0.33 eV (29% of the mean size) in rev-vdW-DF2, 0.49 (43%) in r²SCAN+rVV10, 0.33 (29%) in optB88-vdW and 0.29 (25%) in RPBE. In rev-vdW-DF2, all of them were too strong. RPBE's error is mostly that of NH₃ and two alkanes, which it binds too weakly or not at all. In rev-vdW-DF2, 7 differences between them of over 0.2 eV (0.61 on average) were 25% off, and 100% had the right sign. So rev-vdW-DF2 missed our pass mark (0.2 eV and 25%, with differences under 50% off and 85% right in sign). Trends between faces are barely tested. No measured case had a halogen, a precursor or a large ligand, or was on Mo or a compound.", "A random 75 early fragments were searched again, about three times as hard and from another seed. In rev-vdW-DF2 that found a state over 0.1 eV lower (3% of a mean formation energy) in 6 of them, by at most 0.8 eV. The larger ones among them had had about 50 to 65 starts on PET-MAD, where later ones have 112."], "first_starts_that_became_something_else_on_PET-MAD": {"cyclo[CCH2CH]*": 2, "CH2CCH*": 1}, "formation_energy_eV": {"reaction": "3 CH4(g) → CH2CHC* + 4.5 H2(g)", "rev-vdW-DF2": 2.55, "r²SCAN+rVV10": 2.92, "optB88-vdW": 2.5, "RPBE": 3.55, "range": "1.05 eV, 36% of their mean size (0.42 eV without RPBE)", "signs": "agree"}, "in_rev-vdW-DF2": {"bonded": "C to 1 Si and 2 Ti; C to 1 Ti (×2)", "bonds_to_the_slab_Å": {"C1–Si(s)": [1.86], "C1–Ti(s)": [2.06, 2.22], "C2–Ti(s)": [2.37], "C4–Ti(s)": [2.38]}, "own_bonds_Å": {"C1–C2": 1.42, "C2–H3": 1.1, "C2–C4": 1.39, "C4–H5": 1.09, "C4–H6": 1.1}, "bader_charge_e": -1.54, "bader_charges_e": {"C1": -1.34, "C2": -0.07, "H3": 0.03, "C4": -0.23, "H5": 0.04, "H6": 0.03}, "work_function_eV": {"clean": 4.38, "with_it": 4.35}, "d_band_centre_of_the_bonded_atoms_when_clean_eV": 1.09, "largest_move_of_a_slab_atom_Å": 0.2, "wavenumbers_cm-1": "111 192 260 304 393 435 595 638 777 938 977 1191 1230 1366 1459 2977 3007 3124", "poses_and_their_eV_above_it_on_the_structures_mesh": [["C to 1 Si and 2 Ti; C to 1 Ti (×2)", 0.0], ["C to 2 Si and 1 Ti; C to 1 Ti; C to 2 Ti", 0.01], ["C to 1 Si and 2 Ti; C to 1 Ti (×2)", 0.12], ["C to 2 Si and 2 Ti; C to 1 Ti (×2)", 0.19], ["C to 1 Si and 2 Ti; C to 1 Ti; C to 1 Si and 1 Ti", 0.34]], "structure_Å": "C1 0.00 0.00 1.02; C2 -0.37 0.84 2.10; H3 0.40 1.44 2.62; C4 -1.70 1.17 2.34; H5 -1.98 1.92 3.08; H6 -2.49 0.49 2.01; Ti(s) -0.34 -1.34 -0.52; Ti(s) -1.29 1.51 0.03; Si(s) 1.48 0.44 -0.02"}, "run_times": ["a search for a fragment's poses with the learned potential PET-MAD (78 atoms): 514 s on 16 vCPUs (AMD EPYC).", "relaxations with a learned potential, and not DFT (78 atoms): 20 s on one shared H100.", "rev-vdW-DF2 relaxation of a slab, 6 runs (72 to 78 atoms): 31 to 136 s each on 16 vCPUs (AMD EPYC, Intel Xeon).", "rev-vdW-DF2 single point on a slab, with a search for lower electronic states, 4 runs (72 to 78 atoms): 14 to 377 s each on 16 vCPUs (AMD EPYC, Intel Xeon).", "r²SCAN+rVV10 single point on a slab, with a search for lower electronic states, 2 runs (72 to 78 atoms): 104 to 180 s each on 16 vCPUs (AMD EPYC, Intel Xeon).", "optB88-vdW single point on a slab, with a search for lower electronic states, 2 runs (72 to 78 atoms): 31 to 37 s each on 16 vCPUs (AMD EPYC).", "RPBE single point on a slab, with a search for lower electronic states, 2 runs (72 to 78 atoms): 28 to 40 s each on 16 vCPUs (AMD EPYC, Intel Xeon).", "rev-vdW-DF2 force constants of an adsorbate by finite differences in the DFT code (78 atoms): 756 s on 16 vCPUs (Intel Xeon)."]}